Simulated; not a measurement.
{"formula": "Ti3AuH3", "space_group": "Pm-3n", "property": "plasma frequency and Fermi velocity", "method": {"name": "r²SCAN", "program": "The DFT code and BoltzTraP2 26.3.1", "known_error": "In our tests on 28 metals, its plasma frequencies missed the measured ones by 13% in the median and were mostly too high, most of all in the magnets Fe and FeSn, at 1.7 and 2.6 times the measured."}, "notes": ["BoltzTraP2 interpolated the bands from 70 irreducible k-points. The sums over the Fermi surface are at 300 K, without spin–orbit coupling. The plasma frequency is Drude's, unscreened. All electrons are taken to have one mean free path λ, which isn't calculated. Correlations that make electrons heavier are left out."], "structure": {"cell": {"a": 5.269}, "sites": [["Ti", "6c", 0.25, 0, 0.5], ["Au", "2a", 0, 0, 0], ["H", "6d", 0.25, 0.5, 0]], "relaxed_in": "r²SCAN", "starting_structure": "a calculated one from the Materials Project"}, "values": {"plasma_frequency_eV": 3.25, "rms_fermi_velocity_1e5_m_per_s": 3.52, "resistivity_times_mean_free_path_1e-16_ohm_m2": 17.5}, "ground_state": {"method": "r²SCAN", "program": "dft", "energy_above_hull_meV_per_atom": 0, "magnetic_order": "none"}, "notes_on_the_results": {"notes": ["On their own k-mesh, these sums have 0.34 states per eV and atom at the Fermi level."]}, "run_times": {"this_property": ["r²SCAN single point with band energies, 2 runs (14 atoms, 500 k-points): 12 s (bands at 28 k-points) and 15 s (bands at 70 k-points) on 4 vCPUs (AMD EPYC).", "r²SCAN single point with band energies (14 atoms, 500 k-points, bands at 320 k-points): 13 s on 16 vCPUs (AMD EPYC).", "BoltzTraP2, band interpolation and Boltzmann transport, 2 runs (14 atoms, 7 bands): 3 s (70 irreducible k-points) and 4 s (28 irreducible k-points) on 4 vCPUs (AMD EPYC).", "Together these used 5.7 vCPU-minutes."]}}